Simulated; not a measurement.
{"fragment": "CH3", "formula": "CH3", "covered_by": "cymene*, 1 in the cell, or 0.6 a nm²", "abbreviations": {"cymene": "p-cymene, C10H14"}, "face": "Ru(10-15)", "about": "Part of a network of reactions for the thermal atomic layer deposition of Ru on itself. The slab was cut from the crystal at rev-vdW-DF2's lattice (a = 2.711, c = 4.276 Å), and is 7.2 Å thick, with its lowest 50% of atoms held. It has narrow (0001) terraces, between steps of both close-packed sorts. In rev-vdW-DF2's tests of this slab with Cl, CO and an adatom, a finer k-mesh than the energies' moved an energy of adsorption by up to 0.01 eV (0.6%), a wider cell (where the site was the same) by 0.01 eV (0.6%), and more held layers by 0.13 eV (7.0%), where the percentages are of those energies' mean size.", "method": "Plane-wave PAW DFT in our DFT code. rev-vdW-DF2 made the structures and vibrations, from starts that learned potentials proposed, and r²SCAN+rVV10, optB88-vdW and RPBE are single points on those structures. optB88-vdW is close kin to rev-vdW-DF2, so their agreement shows little. RPBE has no dispersion, so it binds large fragments too weakly, to the slab and to each other. A star marks what is adsorbed. Energies are electronic, with no zero-point energy unless they say so. PET-MAD ran with D3 dispersion. The slab is Ru100, with its lowest 50 atoms held, in a cell of 1.69 nm² by 25 Å, with a dipole correction. Its k-mesh is 2×2 shifted for structures and 2×2 shifted for energies, which are extrapolated from a Gaussian smearing of 0.2 eV. Each energy had a search for lower electronic states. rev-vdW-DF2's also tested for a magnet, and the other methods have spin only where it found one. In a bond or a structure the slab's atoms are marked (s) and the layer's (l), and z is from the slab's highest atom under the layer alone. Atoms count as bonded within 1.22 times the sum of their covalent radii plus 0.1 Å, and hollows of different stacking aren't told apart. Wavenumbers are with the slab held still, so by the reduced mass the stretch of a bond to one of its atoms is too low, by up to about half where that atom is much the lighter. The layer is held still too, so the stretch of a heavy atom's bond to one of its light atoms can be several times too low. The layer's copies are spectators, and whatever the equation names is added to them. Every structure has that same count, which stay whole on the slab but are arranged anew, and its energy is taken against the layer alone, as its own search arranged it, which needn't be the lowest way. What is added can squeeze the spectators into the rest of a small cell, which can cost more than on a wide face at this coverage. Only a metal atom that is added, bare or in a complex, may bond to spectators, and not if one of its ligands is their like. Any other bond to one counts as another species, and so as another step. Whether such a layer would form, or last at a process's temperature, isn't tested here.", "the_layer_alone_in_rev-vdW-DF2": {"copies_by_their_bonds": {"C to 1 Ru (×5); H to 1 Ru": 1}}, "known_errors": ["Against 9 binding energies of H, O and small molecules on Ru, Rh and Ir, derived from measurements, the mean absolute error was 0.33 eV (29% of the mean size) in rev-vdW-DF2, 0.49 (43%) in r²SCAN+rVV10, 0.33 (29%) in optB88-vdW and 0.29 (25%) in RPBE. In rev-vdW-DF2, all of them were too strong. RPBE's error is mostly that of NH₃ and two alkanes, which it binds too weakly or not at all. In rev-vdW-DF2, 7 differences between them of over 0.2 eV (0.61 on average) were 25% off, and 100% had the right sign. So rev-vdW-DF2 missed our pass mark (0.2 eV and 25%, with differences under 50% off and 85% right in sign). Trends between faces are barely tested. No measured case had a halogen, a precursor or a large ligand, or was on Mo or a compound.", "That check is of clean faces. Among spectators only two values were checked, water's binding among O on Ru and CO's barrier to burning among O on Rh (with 0.44 of a layer, against the measured 0.5), and the mean absolute error was 0.18 eV (20% of the mean size) in rev-vdW-DF2, 0.33 (37%) in r²SCAN+rVV10, 0.18 (21%) in optB88-vdW and 0.27 (30%) in RPBE. These are too few for a pass.", "A lower arrangement may exist. A fragment that is no step's reactant has seldom had such a start.", "Of 161 random states and tops on covered faces, a search twice as long from another seed found one lower by over 0.1 eV for 29 (18%), by 1.12 eV at most, and only a higher one for 25. It found one for 1 of the 2 that had none.", "In 14 random cases with no spin in the narrower cells, VASP's r²SCAN+rVV10 gave the saddles' heights over their two ends within 0.008 eV of this program's on average (1.0% of their mean size), and 0.04 eV at worst."], "search": "The learned potential PET-MAD relaxed 66 starts, and then 32 changes to the lowest. Some were set aside, as a spectator broke up (3 starts); it bonded to a spectator (2 starts). Another learned potential relaxed the lowest again. DFT relaxed 4 of the proposed structures.", "reaction": "CH3(g) → CH3*", "its_energy_eV": {"covered": {"rev-vdW-DF2": -2.6, "r²SCAN+rVV10": -2.57, "optB88-vdW": -2.53, "RPBE": -2.0, "range": "0.60 eV, 25% of their mean size (0.07 eV without RPBE)", "signs": "agree"}, "clean": {"rev-vdW-DF2": -2.63, "r²SCAN+rVV10": -2.6, "optB88-vdW": -2.55, "RPBE": -2.11}}, "rise_from_the_clean_face_eV": {"rev-vdW-DF2": 0.02, "r²SCAN+rVV10": 0.03, "optB88-vdW": 0.02, "RPBE": 0.11, "range": "0.09 eV, of values near zero (0.01 eV without RPBE)", "signs": "too near zero to tell"}, "in_rev-vdW-DF2": {"bonded": "C to 2 Ru", "bonded_on_the_clean_face": "C to 2 Ru; H to 1 Ru", "bonds_to_the_slab_Å": {"C1–Ru(s)": [2.13, 2.39]}, "own_bonds_Å": {"C1–H2": 1.1, "C1–H3": 1.1, "C1–H4": 1.15}, "bader_charge_e": -0.31, "bader_charges_e": {"C1": -0.32, "H2": 0.02, "H3": 0.03, "H4": -0.04}, "work_function_eV": {"the_layer_alone": 4.07, "with_it": 4.07}, "wavenumbers_cm-1": "94 194 248 432 580 590 1196 1272 1385 2507 2929 3001", "to_the_nearest_spectators_Å": ["H4–H(l) 2.32"], "structure_Å": "C1 0.00 0.00 1.67; H2 0.51 0.64 2.41; H3 -1.05 -0.19 1.96; H4 0.50 -1.02 1.79; Ru(s) 1.09 -1.14 -0.13; Ru(s) -0.10 1.17 -0.11; H(l) 2.68 -1.35 2.53"}, "notes": ["Some of the clean face's values are from a cell of another width."], "run_times": ["a search for a fragment's layers with the learned potential PET-MAD (220 atoms): 4,286 s on 16 vCPUs (AMD EPYC).", "anneals by molecular dynamics, and relaxations with a learned potential, and not DFT (124 atoms): 98 s on one shared H100.", "relaxations with a learned potential, and not DFT, 2 runs (124 to 128 atoms): 2 s each on one shared H100.", "rev-vdW-DF2 relaxation of a slab in our DFT code, 10 runs (124 to 128 atoms): 366 to 2,356 s each on 16 vCPUs (AMD EPYC, Intel Xeon).", "rev-vdW-DF2 single point on a slab in our DFT code, with a search for lower electronic states, 3 runs (124 to 128 atoms): 75 to 1,983 s each on 16 vCPUs (AMD EPYC, Intel Xeon).", "a search for a fragment's poses with the learned potential PET-MAD (104 atoms): 261 s on 16 vCPUs (Intel Xeon).", "a search for a fragment's poses among spectators with the learned potential PET-MAD (128 atoms): 361 s on 16 vCPUs (AMD EPYC).", "r²SCAN+rVV10 single point on a slab in our DFT code, with a search for lower electronic states, 2 runs (124 to 128 atoms): 368 to 516 s each on 16 vCPUs (AMD EPYC, Intel Xeon).", "optB88-vdW single point on a slab in our DFT code, with a search for lower electronic states, 2 runs (124 to 128 atoms): 65 to 77 s each on 16 vCPUs (AMD EPYC).", "RPBE single point on a slab in our DFT code, with a search for lower electronic states, 2 runs (124 to 128 atoms): 59 to 129 s each on 16 vCPUs (AMD EPYC, Intel Xeon).", "rev-vdW-DF2 force constants of an adsorbate by finite differences in our DFT code (128 atoms): 1,258 s on 16 vCPUs (AMD EPYC)."]}